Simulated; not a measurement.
{"formula": "Ca5(PO4)3Br", "space_group": "P6_3/m", "property": "electronic permittivity and Born charges", "method": {"name": "HSE06 perturbation theory, with the ions held, on the structure from r²SCAN", "program": "dft", "known_error": "In our tests of HSE06 on 19 crystals without moments, the electronic permittivity was typically 2% from the measured one, and at worst 35% too low."}, "notes": ["The indices and the reflectance, at normal incidence, hold well below the gap and above the vibrations, and the polarisability is by Clausius and Mossotti's relation. A single permittivity is a mean over directions, and the single index and the reflectance follow from the mean electronic permittivity. The principal indices are listed lowest first, and the birefringence is their spread.", "Tensors have x along a and y in the plane of a and b, and a Born tensor is that of the atom at its site's listed position, with a row for each direction of the field. An element's sites are numbered in the structure's order.", "The structure's stability wasn't tested in HSE06.", "The remaining notes are on the crystal's structure and ground state.", "The gap in r²SCAN is typically 20 to 30% too narrow, by our tests."], "structure": {"cell": {"a": 9.811, "c": 6.688}, "sites": [["Ca", "4f", "1/3", "2/3", 0.0055], ["Ca", "6h", 0.2706, 0.0207, 0.25], ["P", "6h", 0.4147, 0.3806, 0.25], ["O", "6h", 0.1422, 0.6404, 0.25], ["O", "6h", 0.5368, 0.1343, 0.25], ["O", "12i", 0.0852, 0.3583, 0.5642], ["Br", "2b", 0, 0, 0]], "relaxed_in": "r²SCAN", "starting_structure": "a calculated one from the Materials Cloud three-dimensional crystals database, as copied in the data set Massive Atomic Diversity"}, "values": {"electronic_permittivity": 2.85, "refractive_index": 1.69, "principal_refractive_indices": [1.684, 1.684, 1.699], "birefringence": 0.015, "reflectance_below_the_gap": 0.066, "electronic_polarisability_Å3_per_formula_unit": 25.4, "electronic_permittivity_tensor": [[2.83, 0, 0], [0, 2.83, 0], [0, 0, 2.89]], "born_charges_e": [{"site": "Ca1", "mean": 2.47, "tensor": [[2.47, -0.05, 0], [0.05, 2.47, 0], [0, 0, 2.48]]}, {"site": "Ca2", "mean": 2.49, "tensor": [[2.63, 0.05, 0], [0.02, 2.27, 0], [0, 0, 2.59]]}, {"site": "P", "mean": 3.38, "tensor": [[3.41, -0.04, 0], [-0.17, 3.46, 0], [0, 0, 3.27]]}, {"site": "O1", "mean": -1.78, "tensor": [[-2.59, -0.38, 0], [-0.37, -1.34, 0], [0, 0, -1.43]]}, {"site": "O2", "mean": -1.82, "tensor": [[-2.32, 0.39, 0], [0.4, -1.81, 0], [0, 0, -1.34]]}, {"site": "O3", "mean": -1.77, "tensor": [[-1.59, 0.18, 0.25], [0.24, -1.58, -0.4], [0.26, -0.35, -2.13]]}, {"site": "Br", "mean": -1.14, "tensor": [[-0.99, 0.03, 0], [-0.03, -0.99, 0], [0, 0, -1.44]]}]}, "measured": ["Measured: refractive index 1.682 (apatite, at 589 nm, in the basal plane).", "Measured: refractive index 1.694 (apatite, at 589 nm, along c)."], "ground_state": {"method": "r²SCAN", "program": "dft", "energy_above_hull_meV_per_atom": 0, "magnetic_order": "none"}, "run_times": {"this_property": ["HSE06 single point (42 atoms, 12 k-points): 31 s on 16 vCPUs (AMD EPYC).", "HSE06 DFPT permittivity and Born charges with their ground state (42 atoms, 12 k-points, further k-points of its own for the field's response): 2.8 min on 32 vCPUs (Intel Xeon).", "Together these used 97 vCPU-minutes."]}}